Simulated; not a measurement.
{"formula": "Sc2NiZnC", "space_group": "P4/mmm", "property": "orbital make-up of the electronic states", "method": {"name": "r²SCAN, with Löwdin's projections of the states", "program": "our DFT code", "known_error": "In our tests on 61 crystals, our DFT code and VASP agreed within 0.05 eV on a centre and 1 point on a share nine times in ten, but another choice of orbitals often changes a share by 10 to 60% of itself, and typically moves a centre by 0.1 eV, or by 0.3 for an early metal's d and 0.7 for a metal's p."}, "notes": ["Our DFT code projects the states on free atoms' orbitals, made orthogonal by Löwdin's method, and our own script averages over energy, so counts and shares are approximate.", "A shell's centre is the mean energy of the middle 80% of its filled states, over all its element's atoms, and its marks are the means around their 10% and 90% points. Its count includes its share of the bonds, so a formally empty shell has one too.", "In our tests against measurement (in arXiv:1505.05245 and arXiv:2007.11150), r²SCAN put the d states of Zn and Cd 1.6 to 3.2 eV too high.", "Energies are from the Fermi level, and states are counted down to −12 eV, or −17 for Sc 3d, Zn 3d and C 2p. A shell may have gaps between its marks, so its centre is a mean and needn't be a level. Weight in a distant band can pull a mark far out, and the centre too.", "Densities of states are of both spins, and are converged to about 5%, except beside narrow peaks and in dips. Those at the Fermi level are averaged over about 0.1 eV, so beside a steep edge they take in its tail.", "The rest of the states lies in shells that aren't named, such as most elements' outer s, or in no orbital, as between the atoms. Most metals' empty p shells aren't projected on, so their neighbours' counts and shares take in part of that weight.", "The d shell of Sc is wide enough to take in part of the neighbours' states, so its weight in the filled states and at the Fermi level can be too high."], "caution": "The crystal's structure or ground state is in some doubt; see the notes after the results.", "structure": {"cell": {"a": 4.523, "c": 3.688}, "sites": [["Sc", "2e", 0, 0.5, 0.5], ["Ni", "1a", 0, 0, 0], ["Zn", "1c", 0.5, 0.5, 0], ["C", "1b", 0, 0, 0.5]], "relaxed_in": "r²SCAN", "starting_structure": "a calculated one from the Alexandria database"}, "values": {"filled_shells": {"Sc 3d": {"electrons_per_atom": 2.0, "centre_eV": -2.23, "lower_mark_eV": -6.3, "upper_mark_eV": -0.3}, "Ni 3d": {"electrons_per_atom": 8.7, "centre_eV": -2.52, "lower_mark_eV": -4.5, "upper_mark_eV": -1.1}, "Zn 3d": {"electrons_per_atom": 9.9, "centre_eV": -7.41, "lower_mark_eV": -7.5, "upper_mark_eV": -7.3}, "C 2p": {"electrons_per_atom": 3.6, "centre_eV": -3.69, "lower_mark_eV": -5.7, "upper_mark_eV": -1.2}}, "states_at_the_fermi_level_per_eV_per_atom": 0.57, "mean_states_per_eV_per_atom_in_ranges_from_the_fermi_level": {"−1.5 to 0 eV": 0.52, "−0.3 to 0 eV": 0.68, "0 to 0.3 eV": 0.59, "0 to 1.5 eV": 0.63}, "shares_at_the_fermi_level_percent": {"Sc 3d": 50, "Ni 3d": 21, "C 2p": 8, "the rest": 21}, "states_at_the_fermi_level_per_eV_per_atom_of_its_element": {"Sc 3d": 0.71, "Ni 3d": 0.6, "Zn 3d": 0.008, "C 2p": 0.22}}, "ground_state": {"method": "r²SCAN", "program": "our DFT code", "energy_above_hull_meV_per_atom": 110, "magnetic_order": "antiferromagnetic"}, "notes_on_the_results": {"notes": ["Within 1.5 eV of the Fermi level the density of states, per eV and atom and averaged over about 0.1 eV, is highest (1.03) at the upper end of that range. Within 1.5 eV of the Fermi level it is lowest (0.32) at −0.75 eV.", "The remaining notes are on the crystal's structure and ground state.", "Only some starts reach its moments, and DFT often gives such a metal moments that the real one lacks, so this one's may not be real."]}, "run_times": {"this_property": ["Our DFT code, r²SCAN single point with density of states (10 atoms, 360 k-points, 2,178-point k-mesh for the density of states, spin-polarised): 27 s on 16 vCPUs (AMD EPYC)."]}}